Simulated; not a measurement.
{"formula": "NaCaSiO3(OH)", "space_group": "P2_1", "property": "point defect", "of": {"defect": "H vacancy"}, "method": {"name": "HSE06 supercell at one k-point, with the atoms held where r²SCAN left them after a search in PBEsol, and corrected for its size", "program": "VASP 6.6.1, with our DFT code for the band gap and the permittivities, and pydefect 0.10.1 for the correction"}, "notes": ["Charges from +1 to −1 were calculated, in a supercell of 96 atoms whose images lie 9.8 Å apart. There, at one mean-value k-point, away from Γ, VASP relaxed five defect structures with PBEsol, and then, with r²SCAN, the best at each charge that the defect held. A relaxation stops, often at its first step in the second functional, once it is predicted to gain under 4 meV more in the first or 8 meV in the second, and that gain is counted. One that runs out of steps may have up to 50 meV left. The size correction (after Kumagai and Oba) uses a static permittivity of 6.8 to 12.1 by axis.", "The remaining notes are on the crystal's structure and ground state.", "The gap in r²SCAN is typically 20 to 30% too narrow, by our tests."], "caution": "Some of these results are doubtful; see the notes after them.", "structure": {"cell": {"a": 5.4, "b": 7.033, "c": 5.453, "beta": 116.46}, "sites": [["Na", "2a", 0.1376, 0, 0.2572], ["Ca", "2a", 0.504, 0.2516, -0.007], ["H", "2a", 0.4603, 0.268, 0.4639], ["Si", "2a", 0.1566, 0.5116, 0.3737], ["O", "2a", 0.1755, 0.0024, 0.802], ["O", "2a", 0.2651, 0.5047, 0.7032], ["O", "2a", 0.2885, 0.6928, 0.2884], ["O", "2a", 0.2888, 0.315, 0.2948]], "relaxed_in": "r²SCAN", "starting_structure": "a measured one from the Crystallography Open Database"}, "values": {"host_band_gap_eV": 6.29, "stable_charges": [1, 0, -1], "transition_levels": [{"charges": "+1/0", "above_valence_band_eV": 1.24, "below_conduction_band_eV": 5.05}, {"charges": "0/-1", "above_valence_band_eV": 1.37, "below_conduction_band_eV": 4.93}]}, "ground_state": {"method": "r²SCAN", "program": "our DFT code", "energy_above_hull_meV_per_atom": 0, "magnetic_order": "none"}, "notes_on_the_results": {"notes": ["VASP then ran HSE06 on three of the defect's structures and on the perfect cell, with the atoms held. Those are the states that were stable in r²SCAN or might become so, and the hybrid hasn't tested any other charge. The valence-band top is the perfect cell's highest level, moved by r²SCAN's step from its k-point to the true top, and the gap of 6.3 eV is HSE06's by our DFT code.", "As the Fermi level rises through the gap, the defect's charge goes from +1 to 0, then −1. (+1/0) lies 1.24 eV above the valence-band top and 5.05 eV below the conduction-band bottom. (0/−1) lies 1.37 eV above the valence-band top and 4.93 eV below the conduction-band bottom.", "Counting from the valence-band top, the study from r²SCAN's energies, in the same gap, has (+1/0) at 0.90 eV; (0/−1) at 1.54 eV.", "At a charge of −1, its nearest O (at first 1.03 Å away) moves about 0.3 Å outwards. At a charge of 0, with one unpaired electron and 82% of the atoms' spin on two O, its nearest O (at first 1.03 Å away) moves about 0.05 Å outwards. At a charge of +1, its nearest O (at first 1.03 Å away) moves about 0.45 Å inwards, and two O have formed a bond of 1.53 Å.", "At a charge of +1, HSE06 leaves a force of 0.9 eV/Å, net of any in the perfect cell, on an atom, so that state might gain up to some tenths of an eV by relaxing.", "The charge 0 is stable by only 0.07 eV, which is within this method's error, so it may not be stable at all. In the study in r²SCAN, the last hole at a charge of +1 is bound hardly more deeply, if at all, than one that traps itself in the perfect crystal, which gains 1.17 eV with its self-interaction avoided. So it may belong or pass to the host, and that charge may not be stable. HSE06 often makes so wide a gap too narrow, by a few tenths of an eV or, in the widest, by over 2 eV, so levels may lie further from one edge or both than is given, and one just inside the true gap may be missed."], "on_the_method": {"known_error": "This sort of defect wasn't checked systematically, but donors' levels deeper than 0.1 eV were 0.3 eV from measured ones on average, and anion vacancies' 0.5 eV."}}, "run_times": {"this_property": ["Our DFT code, r²SCAN single point (16 atoms, 48 k-points): 11 s on 4 vCPUs (Intel Xeon Platinum 8488C).", "Our DFT code, HSE06 single point with band energies (16 atoms, 32 k-points, bands at 1 k-point): 38 s on 16 vCPUs (AMD EPYC).", "Our DFT code, r²SCAN single point with band energies (16 atoms, 96 k-points, bands at 4 k-points): 22 s on 4 vCPUs (AMD EPYC).", "Our DFT code, r²SCAN DFPT Γ-point phonons, permittivity and Born charges with their ground state (16 atoms, 48 k-points, further k-points of its own for the field's response): 29 s on 16 vCPUs (AMD EPYC).", "pydefect, finite-size charge corrections, 6 runs: 2 to 3 s each on 4 vCPUs (AMD EPYC), summing to 14 s.", "Its runs, timed or not, include those on the perfect crystal, and the semilocal search for the defect's structures."]}}